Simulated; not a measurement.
{"formula": "PdSnS4", "space_group": "P2/m", "property": "Bader charges", "method": {"name": "r²SCAN+rVV10, with Bader's analysis of the density", "program": "our DFT code", "known_error": "In our tests on over 100 crystals, our DFT code's and VASP's mean charges of an element differed by 0.01 e in the median, and by about 0.3 e at most, in perchlorates, where our DFT code's match a calculation with all the electrons."}, "notes": ["Sites are numbered by element in the order of the structure's list, and are given only where an element's atoms differ by 0.05 e or more.", "A Bader charge is not an oxidation state: in a salt it's usually smaller, and in an alloy it also counts how the atoms share the space.", "Our own script averages the atoms' charges, and gives any maximum of the density on a bond between two like atoms of a non-metal or metalloid to those atoms.", "The values leave out spin–orbit coupling."], "caution": "The crystal's structure or ground state is in some doubt; see the notes after the results.", "values": {"mean_charges_e": {"Pd": 0.61, "Sn": 1.68, "S": -0.57}, "charges_of_unlike_sites_e": {"S1": -0.67, "S2": -0.47}, "mean_basin_volumes_Å3": {"Pd": 13.9, "Sn": 14.3, "S": 25.0}}, "structure": {"cell": {"a": 6.178, "b": 3.593, "c": 6.079, "beta": 108.07}, "sites": [["Pd", "1a", 0, 0, 0], ["Sn", "1e", 0.5, 0.5, 0], ["S", "2m", 0.2414, 0, 0.7563], ["S", "2n", 0.2165, 0.5, 0.2279]], "relaxed_in": "r²SCAN+rVV10", "starting_structure": "a calculated one from the Alexandria database"}, "ground_state": {"method": "r²SCAN+rVV10", "program": "our DFT code", "energy_above_hull_meV_per_atom": 54, "magnetic_order": "none"}, "notes_on_the_results": {"notes": ["The remaining notes are on the crystal's structure and ground state.", "In r²SCAN+rVV10, a gap as narrow as this crystal's is often half the real one, or less."]}, "run_times": {"this_property": ["Our DFT code, r²SCAN+rVV10 single point with Bader charges (6 atoms, 300 k-points): 12 s on 4 vCPUs (AMD EPYC)."]}}